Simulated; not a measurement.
{"formula": "LaPtAlO6", "space_group": "P312", "property": "band gap", "method": {"name": "HSE06, without phonons or spin–orbit coupling", "program": "dft", "known_error": "In our one test on a magnet of a 4d or 5d metal HSE06's gap was about 2 eV wider than the measured one, and in 44 magnetic insulators of 3d metals it missed by 0.7 eV on average."}, "notes": ["Whether the gap is direct is judged in the zone of the magnetic cell, which is twice as large as the crystal's primitive cell and folds its bands.", "HSE06 with spin–orbit coupling isn't set up here for magnets.", "Spin–orbit coupling, which is left out, may change this gap.", "The remaining notes are on the crystal's structure and ground state.", "The magnetic orders were compared without spin–orbit coupling, which is strong on Pt, and can change which is lowest.", "r²SCAN can choose the wrong magnetic order, or give one to a crystal that really has none."], "caution": "Some of these results are doubtful; see the notes after them.", "structure": {"cell": {"a": 5.067, "c": 5.246}, "sites": [["La", "1a", 0, 0, 0], ["Pt", "1d", "1/3", "2/3", 0.5], ["Al", "1f", "2/3", "1/3", 0.5], ["O", "6l", 0.3714, 0.0076, 0.2996]], "relaxed_in": "r²SCAN", "starting_structure": "a calculated one from the Alexandria database"}, "values": {"band_gap_eV": 0.44, "gap_type": "direct", "least_direct_gap_eV": 0.44, "band_gap_with_spin_orbit_eV": null, "sizes_of_the_largest_moments_within_atomic_spheres_μB": {"Pt": 0.59, "O": 0.18}}, "ground_state": {"method": "r²SCAN", "program": "dft", "energy_above_hull_meV_per_atom": 130, "band_gap_eV": 0.08, "band_gap_with_spin_orbit_eV": 0.0, "magnetic_order": "antiferromagnetic"}, "notes_on_the_results": {"notes": ["HSE06 can hold up moments and open a false gap in a compound of a 4d or 5d metal that is really a metal, as many ruthenates and molybdates are.", "The remaining notes are on the crystal's structure and ground state.", "By the formula's charges, its Pt has four 5d electrons, and in an octahedron spin–orbit coupling usually leaves such an ion with no moment (J = 0). So the real crystal may well have no moments on Pt, and no order of them. In our tests K₂OsBr₆ and Ba₂YIrO₆ kept their moments even with the coupling, though both are really non-magnetic (Warzanowski et al., doi:10.1103/PhysRevB.108.125120, 2023; and Hammerath et al., arXiv:1707.06027, 2017)."]}, "run_times": {"this_property": ["HSE06 single point with band energies, 5 runs (18 atoms, 32 k-points, spin-polarised): from 39 s (bands at 1 k-point) to 2.0 min (bands at 20 k-points) on 16 vCPUs (AMD EPYC), summing to 7.4 min.", "PBEsol+U single point, 4 runs (18 atoms, 12 k-points, spin-polarised): 8 to 11 s each on 4 vCPUs (AMD EPYC), summing to 38 s.", "PBEsol+U search for the lowest filling of the orbitals (18 atoms, 12 k-points, spin-polarised, light settings): 11 s on 4 vCPUs (AMD EPYC).", "Together these used 2.0 vCPU-hours."]}}